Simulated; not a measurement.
{"formula": "PbMnO3", "space_group": "Pm-3m", "property": "plasma frequency and Fermi velocity", "method": {"name": "r²SCAN+U (U = 1.7 eV on Mn)", "program": "The DFT code and BoltzTraP2 26.3.1", "known_error": "In our tests on 28 metals, its plasma frequencies missed the measured ones by 13% in the median and were mostly too high, most of all in the magnets Fe and FeSn, at 1.7 and 2.6 times the measured."}, "notes": ["BoltzTraP2 interpolated the bands from 140 irreducible k-points. The sums over the Fermi surface are at 300 K, without spin–orbit coupling. The plasma frequency is Drude's, unscreened. All electrons are taken to have one mean free path λ, which isn't calculated. Correlations that make electrons heavier are left out.", "These figures depend on the U, and this method can leave a real Mott insulator metallic.", "These are the figures of the magnetic order that is given, and can change much with that order.", "The remaining notes are on the crystal's structure and ground state.", "r²SCAN+U can choose the wrong magnetic order, or give one to a crystal that really has none."], "caution": "The crystal's structure or ground state is in some doubt; see the notes after the results.", "structure": {"cell": {"a": 3.852}, "sites": [["Pb", "1a", 0, 0, 0], ["Mn", "1b", 0.5, 0.5, 0.5], ["O", "3c", 0, 0.5, 0.5]], "relaxed_in": "r²SCAN+U (U = 1.7 eV on Mn)", "starting_structure": "a calculated one from the Open Quantum Materials Database"}, "values": {"plasma_frequency_eV": 3.26, "rms_fermi_velocity_1e5_m_per_s": 3.73, "resistivity_times_mean_free_path_1e-16_ohm_m2": 19.5, "spin_polarisation_of_current_percent": 94}, "ground_state": {"method": "r²SCAN+U", "program": "dft", "energy_above_hull_meV_per_atom": 146, "magnetic_order": "ferromagnetic"}, "notes_on_the_results": {"notes": ["The mean plasma frequency is 3.20 eV for the majority spin and 0.58 eV for the minority spin, which add in squares. In these sums the two spins have 0.31 and 0.02 states per eV and atom, with root-mean-square velocities of 3.78 and 2.81 × 10⁵ m/s. With one relaxation time, the current's spin polarisation is 94%, in favour of the majority spin.", "The remaining notes are on the crystal's structure and ground state.", "The crystal lies 146 meV per atom above another structure of this formula, one from Alexandria in space group R-3.", "The crystal comes out as a metal with its U, which suits insulators: a U favours moments, and an order of charges or orbitals that would open a gap can be missed."]}, "run_times": {"this_property": ["r²SCAN+U single point with band energies, 2 runs (5 atoms, 2,048 k-points, spin-polarised): 26 s (bands at 60 k-points) and 31 s (bands at 140 k-points) on 4 vCPUs (Intel Xeon).", "r²SCAN+U single point with band energies (5 atoms, 2,048 k-points, bands at 320 k-points, spin-polarised): 11 s on 16 vCPUs (Intel Xeon).", "BoltzTraP2, band interpolation and Boltzmann transport, 2 runs (5 atoms, 4 bands): 8 s (60 irreducible k-points) and 8 s (140 irreducible k-points) on 4 vCPUs (AMD EPYC).", "Together these used 7.8 vCPU-minutes."]}}